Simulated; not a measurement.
{"formula": "RuGa2", "space_group": "Fddd", "property": "relaxed structure and ground state", "method": {"name": "optB88-vdW", "program": "VASP 6.6.1", "in_general": "The crystal is relaxed with density functional theory in VASP, a plane-wave PAW code, using optB88-vdW, a nonlocal van der Waals functional, with spin. DFT starts from a learned potential's guess (PET-MAD or PET-OMat) where that lies near the starting structure, and from the starting structure too where the guess goes far. A few collinear magnetic orders are tried wherever a moment survives, and the relaxation keeps the starting symmetry unless such an order lowers it. All this is at 0 K, for perfectly ordered crystals, without zero-point energy, spin–orbit coupling or a Hubbard U. VASP gives the energies, forces and stresses, and our own optimiser moves the atoms and the cell, with the stress corrected for the finite cutoff."}, "structure": {"origin_choice": 2, "cell": {"a": 4.791, "b": 8.31, "c": 8.742}, "sites": [["Ru", "8a", 0.125, 0.125, 0.125], ["Ga", "16f", 0.125, 0.4549, 0.125]], "relaxed_in": "optB88-vdW", "starting_structure": "a calculated one from the Materials Project", "before_relaxation": {"space_group": "Fddd", "origin_choice": 2, "cell": {"a": 4.727, "b": 8.189, "c": 8.69}, "sites": [["Ru", "8a", 0.125, 0.125, 0.125], ["Ga", "16f", 0.125, 0.4559, 0.125]]}}, "values": {"volume_Å3_per_atom": 14.5, "density_g_per_cm3": 9.18, "formation_energy_eV_per_atom": -0.328, "band_gap_eV": 0.09, "least_direct_gap_eV": 0.72, "magnetic_order": "none"}, "notes_on_the_results": {"notes": ["Relaxed RuGa₂: space group Fddd, 6 atoms in the primitive cell, 14.50 Å³ per atom, 9.18 g/cm³", "Neighbours: Ru has 10 Ga (4 at 2.58, 2 at 2.74 and 4 at 2.78 Å). Ga has 5 Ru (2 at 2.58, 1 at 2.74 and 2 at 2.78 Å) and 5 Ga (2 at 2.60, 2 at 2.74 and 1 at 2.83 Å). The shortest Ru–Ru distance is 3.24 Å.", "Formation energy: −0.328 eV per atom, from hcp Ru (space group P6_3/mmc) and α-Ga (space group Cmce).", "Magnetism: no moments. No lower state came from starting with parallel spins.", "Band gap (optB88-vdW): 0.09 eV, indirect, from Γ to a point near k = (0.67, 0, 0). The least direct gap is 0.72 eV, at a point near k = (0, 0, 0.56). Here k is in the reciprocal axes of the conventional cell."]}, "run_times": {"this_calculation": ["VASP, optB88-vdW single point, 5 runs (6 atoms): from 36 s (63 k-points, spin-polarised, light settings) to 82 s (256 k-points, spin-polarised, light settings) on 16 vCPUs, summing to 4.3 min.", "The learned potential PET-OMat, finite-difference Hessian to precondition DFT's relaxation (6 atoms): 10 s on 4 vCPUs (AMD EPYC).", "VASP, optB88-vdW relaxation (6 atoms, 5×5×5 k-mesh, 3 steps): 1.9 min on 16 vCPUs (AMD EPYC).", "VASP, optB88-vdW single point with band energies (6 atoms, 256 k-points, bands at 267 k-points): 2.4 min on 16 vCPUs (AMD EPYC).", "Together these used 2.3 vCPU-hours."]}}